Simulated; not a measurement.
{"formula": "Y2Pd3GaSi4", "space_group": "P-4m2", "property": "relaxed structure and formation energy", "method": {"name": "r²SCAN", "program": "dft", "known_error": "On alloys and other crystals with few anions or none in our tests, it missed measured formation enthalpies by 0.05 eV per atom and volumes by 1.5% on average. Its competing phases and elements may have used any of our builds. Put on one zero, their energies agreed within 0.13 meV per atom in nine of ten, but about one magnetic run in fifty ended in another state."}, "notes": ["A learned potential took the relaxation's first steps, and DFT finished it. No distortion of lower symmetry was looked for, except any that an order of spins or orbitals brings, so the crystal may be unstable against one.", "The hull is built from a list of measured and predicted phases of these elements, in the same method. Most of those were relaxed by a learned potential and then loosely by DFT, which in a few left the potential's cell as it was.", "In our tests the cohesive energies of 22 transition metals missed by 0.4 eV per atom on average, and a compound carries its elements' errors in proportion.", "The states at the Fermi level are averaged over about 0.1 eV.", "A label such as Pd1 counts that element's sites, in the structure's order.", "Our list of phases has no other structure of this formula, so none was compared."], "structure": {"cell": {"a": 4.027, "c": 10.565}, "sites": [["Y", "2g", 0, 0.5, 0.2486], ["Pd", "1a", 0, 0, 0], ["Pd", "2g", 0, 0.5, 0.6309], ["Ga", "1b", 0.5, 0.5, 0], ["Si", "1c", 0.5, 0.5, 0.5], ["Si", "1d", 0, 0, 0.5], ["Si", "2g", 0, 0.5, 0.8566]], "relaxed_in": "r²SCAN", "before_relaxation": {"source": "a calculated one from the Alexandria database", "space_group": "P-4m2", "cell": {"a": 4.071, "c": 10.531}, "sites": [["Y", "2g", 0, 0.5, 0.2494], ["Pd", "1a", 0, 0, 0], ["Pd", "2g", 0, 0.5, 0.6296], ["Ga", "1b", 0.5, 0.5, 0], ["Si", "1c", 0.5, 0.5, 0.5], ["Si", "1d", 0, 0, 0.5], ["Si", "2g", 0, 0.5, 0.8559]]}}, "values": {"formation_energy_eV_per_atom": -0.818, "energy_above_hull_meV_per_atom": 33, "cohesive_energy_eV_per_atom": 5.02, "band_gap_eV": 0.0, "states_at_fermi_level_per_eV_per_atom": 0.29, "unenhanced_sommerfeld_coefficient_mJ_per_K2_per_mol_of_atoms": 0.68, "density_g_per_cm3": 6.58, "volume_Å3_per_atom": 17.14, "magnetic_order": "none", "dimensions_of_bonding": 3, "is_polar": false, "nearest_neighbours_Å": {"Pd–Si": 2.38, "Ga–Si": 2.52, "Y–Si": 3.06}, "neighbours": {"Y": "8 Si (4 at 3.06 and 4 at 3.33 Å), 6 Pd (4 at 3.12 and 2 at 3.31 Å) and 2 Ga at 3.31 Å", "Pd1": "4 Si at 2.52 Å, 4 Ga at 2.85 Å and 4 Y at 3.31 Å", "Pd2": "5 Si (1 at 2.38 and 4 at 2.44 Å) and 4 Y at 3.12 Å", "Ga": "4 Si at 2.52 Å, 4 Pd at 2.85 Å and 4 Y at 3.31 Å", "Si1 and Si2": "4 Pd at 2.44 Å, 4 Si at 2.85 Å and 4 Y at 3.33 Å [distorted cuboctahedron]", "Si3": "3 Pd (1 at 2.38 and 2 at 2.52 Å), 2 Ga at 2.52 Å and 4 Y at 3.06 Å"}, "shortest_distances_of_other_pairs_Å": {"Pd–Pd": 3.97}, "lowest_mixture_of_other_formulas": [{"formula": "YPd2Si2", "space_group": "I4/mmm", "share_of_atoms": 0.531, "formation_energy_eV_per_atom": -0.976, "structure_is_from": "the Materials Project"}, {"formula": "YPdSi2", "space_group": "Pnma", "share_of_atoms": 0.275, "formation_energy_eV_per_atom": -0.893, "structure_is_by_analogy": true}, {"formula": "Y4Pd3Ga16", "space_group": "P4/mmm", "share_of_atoms": 0.144, "formation_energy_eV_per_atom": -0.608, "structure_is_from": "Alexandria"}, {"formula": "Si", "share_of_atoms": 0.05}], "energy_above_that_mixture_meV_per_atom": 33}, "notes_on_the_results": {"notes": ["The formation energy is relative to hcp Y (ferromagnetic in r²SCAN, unlike the real metal; the moments lower that metal by about 40 meV per Y atom), fcc Pd (ferromagnetic in r²SCAN, unlike the real metal; the moments lower that metal by about 10 meV per Pd atom), α-Ga and diamond Si.", "No lower state came from starting with parallel or opposed spins."]}, "run_times": {"relaxation_and_ground_state": ["The learned potential PET-MAD, first guess at the structure, which DFT may not use (10 atoms): 9 s on 4 vCPUs (Intel Xeon).", "r²SCAN single point, 10 runs: from 5 s (10 atoms, 196 k-points, light settings) to 42 s (20 atoms, 98 k-points, spin-polarised, light settings) on 4 vCPUs (AMD EPYC), summing to 3.2 min.", "r²SCAN single point, 2 runs (20 atoms, 108 k-points, spin-polarised, light settings): 18 to 23 s each on 16 vCPUs (AMD EPYC).", "r²SCAN relaxation (10 atoms, 256 k-points, 6 steps): 13 s on 16 vCPUs (AMD EPYC).", "r²SCAN single point with band energies (10 atoms, 256 k-points, bands at 126 k-points): 11 s on 16 vCPUs (AMD EPYC).", "Together these used 31 vCPU-minutes."]}}